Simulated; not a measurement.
{"formula": "CsNd2CuSe4", "space_group": "Cmcm", "property": "effective masses", "method": {"name": "r²SCAN+rVV10 without spin–orbit coupling or phonons, as the bare bands' conductivity masses, averaged over each edge's carriers at 300 K", "program": "Our DFT code and BoltzTraP2 26.3.1"}, "notes": ["A carrier's mass is the harmonic mean over directions.", "The distance to the next band is the least at one k-point, among the states within 0.1 eV of the edge.", "Real 4f levels, which are left out, can lie within the gap, and then take the place of a band edge.", "Coordinates of k are in the reciprocal axes of the conventional cell.", "The remaining notes are on the crystal's structure and ground state.", "Nd is calculated as trivalent, with its 4f electrons held in the core, so their moment and levels are left out. Its PAW file is pslibrary's, regenerated with an added f projector that was set by agreement with VASP.", "r²SCAN+rVV10 puts Cu's and Ag's filled d levels too high, so such a compound's gap is typically 0.6 to 1.1 eV too narrow, and can close."], "caution": "Some of these results are doubtful; see the notes after them.", "structure": {"cell": {"a": 4.233, "b": 14.82, "c": 14.625}, "sites": [["Cs", "4c", 0, 0.1054, 0.25], ["Nd", "8f", 0, 0.3653, 0.061], ["Cu", "4c", 0, 0.8346, 0.25], ["Se", "4a", 0, 0, 0], ["Se", "4c", 0, 0.4218, 0.25], ["Se", "8f", 0, 0.2603, 0.6118]], "relaxed_in": "r²SCAN+rVV10", "starting_structure": "a calculated one from the Materials Project"}, "values": {"electron_mass_mₑ": 0.57, "electron_masses_by_direction_mₑ": {"along a": 0.28, "along b": 0.94, "along c": 1.7}, "electron_density_of_states_mass_mₑ": 0.75, "effective_density_of_conduction_states_at_300_K_per_cm3": 1.6e+19, "conduction_bottom_at": "zone-boundary point k = (0, 1, 0)", "distance_to_the_next_conduction_band_eV": 0.0, "hole_mass_mₑ": 1.3, "hole_masses_by_direction_mₑ": {"along a": 0.68, "along c": 1.9, "along b": 3.7}, "hole_density_of_states_mass_mₑ": 1.4, "effective_density_of_valence_states_at_300_K_per_cm3": 4.2e+19, "valence_top_at": "Γ", "distance_to_the_next_valence_band_eV": 0.0}, "ground_state": {"method": "r²SCAN+rVV10", "program": "our DFT code", "energy_above_hull_meV_per_atom": 0, "magnetic_order_without_4f_moments": "none"}, "notes_on_the_results": {"notes": ["The gap of these bands, 0.95 eV, is well under HSE06's, 1.59, so a light band's mass is probably too light."], "on_the_method": {"known_error": "These bands' gap is far from HSE06's, which our tests don't cover, and a light band's mass can then be off by a factor of two or more."}}, "run_times": {"this_property": ["Our DFT code, r²SCAN+rVV10 single point with band energies, 6 runs (16 atoms, 80 k-points): from 15 s (bands at 40 k-points) to 46 s (bands at 320 k-points) on 16 vCPUs (AMD EPYC), summing to 2.9 min.", "BoltzTraP2, band interpolation and Boltzmann transport (16 atoms, 7 bands, 463 irreducible k-points): 15 s on 4 vCPUs (Intel Xeon).", "Together these used 47 vCPU-minutes."]}}